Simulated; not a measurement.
{"formula": "C5H4CoNO3P", "space_group": "P2_1/c", "property": "band gap and magnetic moments under pressure", "method": {"name": "r²SCAN+rVV10, from cells of slightly less and more volume with the shape and atoms relaxed, at 0 K", "program": "dft", "known_error": "In our tests of r²SCAN on nine mostly stiff crystals without moments, the gap's dE/d ln V was on average 1.0 eV from the measured one and its dE/dP 7 meV per GPa, though a soft crystal's error per GPa can be many times that, and those tests say nothing of a magnet's slopes."}, "notes": ["The remaining notes are on the crystal's structure and ground state.", "Without a U, the gap in r²SCAN+rVV10 of a compound with moments on an open d shell can be several times too narrow.", "r²SCAN+rVV10 can choose the wrong magnetic order, or give one to a crystal that really has none."], "caution": "Some of these results are doubtful; see the notes after them.", "values": {"gap_slope_with_pressure_meV_per_GPa": -29.3, "gap_slope_with_log_volume_eV": 0.69, "least_direct_gap_slope_with_log_volume_eV": 0.11, "log_moment_slope_with_log_volume": 0.05, "hydrostatic_bulk_modulus_GPa": 23.5}, "structure": {"cell": {"a": 5.095, "b": 14.837, "c": 9.504, "beta": 118.65}, "sites": [["N", "4e", 0.2211, 0.1019, 0.1509], ["H", "4e", 0.0263, 0.5533, 0.0895], ["H", "4e", -0.0025, 0.1769, 0.2441], ["H", "4e", 0.1684, 0.6, 0.8928], ["H", "4e", 0.434, 0.0174, 0.0675], ["Co", "4e", 0.2125, 0.2031, 0.0084], ["C", "4e", 0.0763, 0.041, 0.3357], ["C", "4e", 0.0932, 0.1115, 0.2448], ["C", "4e", 0.1885, 0.5428, 0.8272], ["C", "4e", 0.3218, 0.5534, 0.7294], ["C", "4e", 0.3342, 0.0212, 0.1451], ["P", "4e", 0.4553, 0.6626, 0.7066], ["O", "4e", 0.1935, 0.7277, 0.6586], ["O", "4e", 0.2854, 0.1875, 0.6299], ["O", "4e", 0.4523, 0.1504, 0.9229]], "relaxed_in": "r²SCAN+rVV10", "starting_structure": "a measured one from the Crystallography Open Database"}, "ground_state": {"method": "r²SCAN+rVV10", "program": "dft", "energy_above_hull_meV_per_atom": 198, "band_gap_eV": 1.78, "magnetic_order": "ferrimagnetic", "kind_of_order_is_decided_in_this_method": false}, "notes_on_the_results": {"notes": ["With 2% less and more volume (steps of 0.02 in ln V), and the shape and atoms relaxed, in the same magnetic order, the pressure changes by +0.50 and −0.44 GPa, which is a bulk modulus of 23.5 GPa. Each 1% of volume changes a by 0.28%, b by 0.25% and c by 0.26%, and the angles too.", "The r²SCAN+rVV10 gap changes by −13 meV when squeezed and by +15 meV when stretched, so dE/d ln V is 0.69 eV and dE/dP is −29.3 meV per GPa.", "The least direct gap changes by −2 meV when squeezed and by +3 meV when stretched, so its dE/d ln V is 0.11 eV and its dE/dP is −4.8 meV per GPa.", "The integral of the spin density's size, which is 0.20 μB per atom, changes by −0.10% when squeezed and by +0.10% when stretched, so d ln m/d ln V is 0.05. The net moment doesn't change.", "A slope of under 1 eV in the volume is within the method's error, so even its sign is unsure.", "The remaining notes are on the crystal's structure and ground state.", "The magnetic order is undecided, since the lowest states are too close to rank with confidence.", "The gap depends on the order: in r²SCAN+rVV10 and on the same k-points, another state, with opposed spins and no net moment, has a gap that is 0.19 eV wider."]}, "run_times": {"this_property": ["r²SCAN+rVV10 relaxation in a fixed cell, 11 runs (60 atoms, 72 k-points, spin-polarised): from 5.0 min (4 steps) to 11 min (8 steps) on 16 vCPUs (AMD EPYC), summing to 85 min.", "r²SCAN+rVV10 single point with band energies, 3 runs (60 atoms, 72 k-points, bands at 55 k-points, spin-polarised): 3.2 to 4.2 min each on 16 vCPUs (AMD EPYC), summing to 11 min.", "Together these used 26 vCPU-hours."]}}